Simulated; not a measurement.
{"formula": "CsK2CrO4", "space_group": "I-42m", "property": "refractive index and optical absorption", "method": {"name": "r²SCAN+U by independent particles, moved to HSE06's gap, without excitons, local fields, phonons or spin–orbit coupling", "program": "dft", "known_error": "We have no test on magnets, and in our tests on 54 other crystals with direct gaps over 1.2 eV, it missed the refractive index measured below the gap by 3% on average."}, "notes": ["HSE06 can hold up moments and open a false gap in a compound that is really a metal, as many with one d electron or a mixed valence are.", "The onsets share the error of HSE06's gap. In our tests on 44 magnetic insulators of 3d metals, HSE06 missed the measured gap, mostly an edge of absorption, by 0.7 eV on average, and was usually too wide.", "Coordinates of k are in the reciprocal axes of the conventional cell.", "The remaining notes are on the crystal's structure and ground state.", "r²SCAN+U can choose the wrong magnetic order, or give one to a crystal that really has none."], "caution": "Some of these results are doubtful; see the notes after them.", "values": {"refractive_index_at_long_wavelengths": 1.72, "electronic_permittivity": 2.97, "refractive_index_at_589_nm": 1.76, "refractive_index_at_589_nm_by_polarisation": {"across c": 1.76, "along c": 1.75}, "birefringence_at_long_wavelengths": 0.011, "birefringence_at_589_nm": 0.01, "abbe_number": null, "onset_of_direct_absorption_at_1_per_μm_eV": 2.58, "onset_above_band_gap_eV": 0.31, "onset_of_direct_absorption_at_10_per_μm_eV": 4.96, "direct_absorption_at_589_nm_per_μm": 0, "efficiency_of_an_ideal_solar_cell_0.5_μm_thick_by_direct_absorption_percent": 1.9}, "structure": {"cell": {"a": 6.396, "c": 7.712}, "sites": [["Cs", "2a", 0, 0, 0], ["K", "4d", 0, 0.5, 0.25], ["Cr", "2b", 0, 0, 0.5], ["O", "8i", 0.1585, 0.1585, 0.38]], "relaxed_in": "r²SCAN+U (U = 1 eV on Cr)", "starting_structure": "a calculated one, made by putting other elements into a structure from the Materials Project or the Crystallography Open Database and relaxing it with the learned potential PET-OMat"}, "ground_state": {"method": "r²SCAN+U", "program": "dft", "energy_above_hull_meV_per_atom": 29, "magnetic_order": "ferromagnetic", "kind_of_order_is_decided_in_this_method": false}, "notes_on_the_results": {"notes": ["Every transition is moved up by 1.80 eV, which makes the least direct gap 2.56 eV, as in HSE06. The band gap in HSE06 is 2.26 eV, and without phonons nothing is absorbed between the two.", "The transition across r²SCAN+U's least direct gap, at the zone-boundary point k = (0.5, 0, 0.5), is forbidden or nearly so: its Kane energy 2|p|²/m is under 0.01 eV. No transition at that point up to 3.0 eV higher has a mean Kane energy of 1 eV.", "Some polarisation reaches 1 per μm at 2.57 eV, but from 2.69 to 4.05 eV none does, and only at 4.14 eV do they all. By axis, it is first reached at 2.57 eV across c and 4.06 eV along c. In between, the strongest absorption falls back to 0.00 per μm, at 2.90 eV.", "Up to 10 eV, the mean ε₂, smoothed by 0.1 eV, has 7 peaks, of which the lowest in energy and the most prominent are 0.55 at 4.3 eV, 2.0 at 5.1 eV, 3.0 at 7.0 eV and 4.5 at 8.7 eV.", "The mean index rises by 0.0609 from 656 to 486 nm, for an Abbe number of 12.5, which doesn't count, since the crystal absorbs at or near those wavelengths.", "Sunlight (AM1.5G) offers 9.5 mA/cm² above the band gap of 2.26 eV, of which a film 500 nm thick on a mirror, with no reflection at its front, absorbs 1.1 by direct transitions. With only the radiative loss of a perfect absorber with that gap, a film's efficiency would be 1.9%. With so indirect a gap a real film also absorbs with a phonon's help, as silicon does, and could be far more efficient. That is as uncertain as the absorption near the edge.", "The shift exceeds the gap that it corrects, so the strength of the absorption near the edge is uncertain. Where that absorption is strong, the index is uncertain too, even at long wavelengths. In a magnet one shift for all transitions is crude, and those within an ion's own shell, which colour many such crystals, are missing.", "A weaker band lies below the main absorption, and the onset at 1 per μm may be either's.", "The remaining notes are on the crystal's structure and ground state.", "The magnetic order is undecided, since the lowest states are too close to rank with confidence.", "The gap depends on the order: in r²SCAN+U and on the same k-points, another state, with opposed spins and no net moment, has a gap that is 0.17 eV wider.", "In our tests on oxides of tetravalent or pentavalent Cr, so narrow a gap in r²SCAN with a U was typically a quarter of HSE06's. So it may be several times too narrow, though the only one that we could set against measurement was too wide."]}, "run_times": {"this_property": ["HSE06 single point with band energies (8 atoms, 75 k-points, bands at 5 k-points, spin-polarised): 28 s on 16 vCPUs (AMD EPYC).", "r²SCAN+U single point with independent-particle optics (8 atoms, 256 k-points, 70 bands, k·p interpolation between the k-points, spin-polarised): 2.0 min on 4 vCPUs (Intel Xeon).", "r²SCAN+U single point with independent-particle optics (8 atoms, 256 k-points, 1 k-point for the optics, 17 empty bands, spin-polarised): 82 s on 4 vCPUs (Intel Xeon).", "Together these used 21 vCPU-minutes."]}}